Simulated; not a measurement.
{"formula": "BiAs2S4", "space_group": "P1", "property": "second-order optical susceptibility", "method": {"name": "r²SCAN perturbation theory to third order, for the electrons at low frequency with the ions held, on the structure from r²SCAN+rVV10", "program": "The DFT code, with our own scripts for the figures over directions", "known_error": "In our tests on CdTe, ZnGeP₂, GaAs and ZnO, whose gaps in r²SCAN are under 1.5 eV, the largest entries were 1.2, 1.2, 1.35 and 3.2 times those measured with infrared light (ZnO's by Zu et al., arXiv:2304.14532), and a smaller entry was far rougher."}, "notes": ["The response has local fields but no excitons, and keeps r²SCAN's own gap, which is about 1.5 eV on its k-mesh, though a mesh can miss the band edges.", "d is half of χ⁽²⁾, in Voigt's notation with x along a and y in the plane of a and b. Symmetry, and Kleinman's at low frequency, gives the entries that aren't listed, and all change sign in the inverted crystal.", "A powder's d is Kurtz and Perry's root mean square over orientations, which ignores phase matching. The largest d is a size, without its sign.", "If spin–orbit coupling, which this response leaves out, makes the real gap narrower than r²SCAN's is without it, the electrons' response is probably larger.", "Where a cation has a lone pair, as Pb, Bi and Sn can, r²SCAN can greatly overstate the polar distortion, as it did in PbTiO₃ and Sn₂P₂S₆.", "The tests that give the known error had no compound of Bi.", "The remaining notes are on the crystal's structure and ground state.", "Without spin–orbit coupling, the gap in r²SCAN+rVV10 of a compound of Pb, Bi or Po can be far wider than the real one, as it is in PbTe and Bi₂Te₃.", "With spin–orbit coupling a gap in r²SCAN+rVV10 is usually too narrow, so it needn't be nearer the real one than the gap without."], "values": {"powder_d_pm_per_V": 63.1, "largest_d_with_pump_and_harmonic_polarised_alike_pm_per_V": 131, "light_polarised_for_that_d": "at θ = 22° from z and φ = −83° from x", "d_pm_per_V": {"d33": 104, "d23": -39.0, "d32": 28.7, "d22": 26.2, "d12": -18.6, "d31": 18.5, "d11": -12.5, "d13": 11.9, "d14": 4.81, "d16": 4.26}, "refractive_indices_for_light_polarised": {"at θ = 51° from z and φ = 98° from x": 2.883, "at θ = 78° from z and φ = −162° from x": 3.092, "at θ = 41° from z and φ = −58° from x": 3.278}, "miller_ratio_pm_per_V": 0.101}, "structure": {"cell": {"a": 7.033, "b": 7.358, "c": 7.817, "alpha": 98.87, "beta": 109.88, "gamma": 108.39}, "sites": [["Bi", "1a", 0, 0, 0], ["Bi", "1a", 0.2053, 0.4585, 0.7309], ["As", "1a", 0.1472, 0.7736, 0.4078], ["As", "1a", 0.626, 0.3143, 0.3332], ["As", "1a", 0.6443, 0.2437, 0.8476], ["As", "1a", 0.6498, 0.6596, 0.4596], ["S", "1a", 0.2532, 0.7986, 0.1764], ["S", "1a", 0.3595, 0.2219, 0.5792], ["S", "1a", 0.3915, 0.2979, 0.0425], ["S", "1a", 0.5547, 0.9369, 0.8821], ["S", "1a", 0.8205, 0.8031, 0.2839], ["S", "1a", 0.863, 0.1572, 0.693], ["S", "1a", 0.9212, 0.6924, 0.7318], ["S", "1a", 0.9773, 0.4051, 0.3378]], "relaxed_in": "r²SCAN+rVV10", "starting_structure": "a calculated one from the Alexandria database"}, "ground_state": {"method": "r²SCAN+rVV10", "program": "dft", "energy_above_hull_meV_per_atom": 90, "magnetic_order": "none"}, "notes_on_the_results": {"notes": ["Miller's ratio is the powder's d over the cube of the mean linear susceptibility. The run bounds its own numerical error at 0.05 pm/V in an entry of d."]}, "run_times": {"this_property": ["r²SCAN DFPT Raman tensors and χ⁽²⁾ with their ground state (14 atoms, 36 k-points, 4×4×4 k-mesh for the density and further k-points of its own for the field's response): 14 min on 16 vCPUs (AMD EPYC)."]}}